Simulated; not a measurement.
{"formula": "Ru3IrO8", "space_group": "Immm", "property": "effective masses", "method": {"name": "HSE06 without spin–orbit coupling or phonons, as the bare bands' conductivity masses, averaged over each edge's carriers at 300 K", "program": "dft"}, "notes": ["Spin–orbit coupling on its heavy atoms can change the masses markedly.", "Coordinates of k are in the reciprocal axes of the conventional cell.", "The remaining notes are on the crystal's structure and ground state.", "Without a U, r²SCAN can turn an insulating oxide or halide with moments into a metal.", "The magnetic orders were compared without spin–orbit coupling, which is strong on Ru, and can change which is lowest.", "r²SCAN can give a metal moments that are too large, or that the real one lacks, and can choose the wrong order."], "caution": "Some of these results are doubtful; see the notes after them.", "structure": {"cell": {"a": 6.259, "b": 6.347, "c": 6.341}, "sites": [["Ru", "2a", 0, 0, 0], ["Ru", "4f", 0.2507, 0.5, 0], ["Ir", "2b", 0, 0.5, 0.5], ["O", "4i", 0, 0, 0.3058], ["O", "4j", 0.5, 0, 0.3061], ["O", "8n", 0.2496, 0.1941, 0]], "relaxed_in": "r²SCAN", "starting_structure": "an ordered model of a disordered alloy, made by putting other elements into a structure from the Materials Project or the Crystallography Open Database and relaxing it with the learned potential PET-OMat"}, "values": {"electron_mass_mₑ": 0.6, "electron_mass_in_the_lightest_direction_mₑ": 0.38, "electron_mass_in_the_heaviest_direction_mₑ": "over 50", "electron_density_of_states_mass_mₑ": 1.3, "effective_density_of_conduction_states_at_300_K_per_cm3": 3.6e+19, "hole_mass_mₑ": 0.61, "hole_mass_in_the_lightest_direction_mₑ": 0.34, "hole_mass_in_the_heaviest_direction_mₑ": 1.1, "hole_density_of_states_mass_mₑ": 0.43, "effective_density_of_valence_states_at_300_K_per_cm3": 7.2e+18}, "ground_state": {"method": "r²SCAN", "program": "dft", "energy_above_hull_meV_per_atom": 0, "magnetic_order": "ferrimagnetic"}, "notes_on_the_results": {"notes": ["Electrons at 300 K, from the DFT code's levels in HSE06, without spin–orbit coupling, which isn't set up here for magnets. The sums are on a k-mesh of 7,744 points, which is filled where there are carriers. HSE06's levels were found at 202 distinct points, and give a gap of 0.21 eV. The electrons lie in one valley at Γ. The valley that holds the edge is spread out in k, with states within 26 meV of the edge up to 0.54 Å⁻¹ from it.", "Over all their valleys, the conductivity mass is 0.38 mₑ along b, 0.42 along a and 81 along c, with a harmonic mean of 0.60. The density-of-states mass is 1.28 mₑ, and so the complexity factor is 3.1, which is that mass over the conductivity mass's harmonic mean in all three directions, both unrounded, to the power 3/2. Among the calculated states within 0.1 eV of the edge, the next band of its spin lies at least 0.71 eV higher at the same wavevector.", "A mass over 50 mₑ is only rough.", "The electrons' edge is of the minority spin. The density-of-states mass is that of one band with both spins which would hold as many carriers. In these bands the largest site moment is 1.07 μB, against r²SCAN's 0.66 μB. The masses are averaged over any magnetic domains, with the moments held in their order, which a real crystal may have lost at 300 K.", "The least direct gap is only 0.25 eV. Light masses often go nearly as that gap, and then share HSE06's error in it. Their mean at 300 K can be well above the mass at the edge itself.", "Holes at 300 K, from the DFT code's levels in HSE06, without spin–orbit coupling, which isn't set up here for magnets. The sums are on a k-mesh of 11,264 points, which is filled where there are carriers. HSE06's levels were found at 226 distinct points, and give a gap of 0.21 eV. The holes lie in one valley at the zone-boundary point k = (0, 1, 0). Another maximum is 0.14 eV further from the gap, in two valleys at the zone-boundary point k = (0.5, 0.5, 0).", "Over all their valleys, the conductivity mass is 0.34 mₑ along b, 0.97 along c and 1.05 along a, with a harmonic mean of 0.61. The density-of-states mass is 0.43 mₑ, and so the complexity factor is 0.6, which is that mass over the conductivity mass's harmonic mean in all three directions, both unrounded, to the power 3/2. Among the calculated states within 0.1 eV of the edge and the valleys within 0.2 eV, the next band of its spin lies at least 0.17 eV lower at the same wavevector.", "HSE06 can misplace one valley against another by 0.1 eV. The assured values, the least that are left with any one moved that far, though none beyond 0.2 eV is moved towards the edge, are 0.43 mₑ for the density-of-states mass and 0.6 for the complexity factor. With such a move either way, of the farther valleys too, or with none, the conductivity mass is estimated at 0.34 to 0.44 mₑ in whichever direction is then lightest, and 1.05 to 1.16 in the heaviest.", "The holes' edge is of the minority spin. The density-of-states mass is that of one band with both spins which would hold as many carriers. In these bands the largest site moment is 1.07 μB, against r²SCAN's 0.66 μB. The masses are averaged over any magnetic domains, with the moments held in their order, which a real crystal may have lost at 300 K.", "HSE06's run for the gap ends with other moments than the ground state's: the net moment per formula unit goes from 0.50 to 1.00 μB.", "HSE06 can hold up moments and open a false gap in a compound of a 4d or 5d metal that is really a metal, as many ruthenates and molybdates are."], "on_the_method": {"known_error": "We have no test on magnets or on so narrow a gap, and in our tests on 15 crystals without moments and with gaps over 1 eV, HSE06's electron masses were typically 10% from the measured ones, while holes' are less sure."}}, "run_times": {"this_property": ["HSE06 single point with band energies, 49 runs (12 atoms, 108 k-points, spin-polarised): from 35 s (bands at 11 k-points) to 86 s (bands at 4 k-points) on 16 vCPUs, summing to 44 min.", "PBEsol+U single point, 6 runs (12 atoms, 3×3×3 k-mesh, spin-polarised): 4 to 10 s each on 4 vCPUs, summing to 39 s.", "PBEsol+U search for the lowest filling of the orbitals (12 atoms, 3×3×3 k-mesh, spin-polarised, light settings): 25 s on 4 vCPUs (AMD EPYC 9R45).", "HSE06 single point with band energies (12 atoms, 108 k-points, bands at 8 k-points, spin-polarised): 2.5 min on 16 vCPUs (AMD EPYC).", "Together these used 12 vCPU-hours."]}}